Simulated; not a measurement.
{"formula": "CsAlH4", "space_group": "Pnma", "property": "spin–orbit splittings at the band edges", "method": {"name": "r²SCAN with spin–orbit coupling", "program": "dft", "known_error": "In our tests on 11 semiconductors with no atom heavier than tellurium, r²SCAN's split-off energies were typically 5% under the measured ones (in Carrier and Wei, arXiv:cond-mat/0403409), while its gaps are usually too narrow, and its spin splittings have had only one test against measurement (Sakano et al., arXiv:1205.3005)."}, "notes": ["The bands, and so the gap, were made self-consistent with spin–orbit coupling, with no atom moved.", "The crystal has an inversion, which with time reversal keeps every level twofold, so no band's spins are split.", "Coordinates of k are in the reciprocal axes of the conventional cell.", "The remaining notes are on the crystal's structure and ground state.", "The gap in r²SCAN is typically 20 to 30% too narrow, by our tests."], "structure": {"cell": {"a": 9.949, "b": 6.029, "c": 7.882}, "sites": [["Cs", "4c", 0.1809, 0.25, 0.1621], ["Al", "4c", 0.065, 0.25, 0.6847], ["H", "4c", 0.1902, 0.25, 0.5521], ["H", "4c", 0.4194, 0.25, 0.9088], ["H", "8d", 0.0785, 0.0324, 0.8064]], "relaxed_in": "r²SCAN", "starting_structure": "a calculated one from the Materials Cloud three-dimensional crystals database, as copied in the data set Massive Atomic Diversity"}, "values": {"r²SCAN_gap_without_the_coupling_eV": 5.51, "r²SCAN_gap_with_the_coupling_eV": 5.51, "valence_top_at": "near k = (0.02, 0.27, 0.33)", "conduction_bottom_at": "near k = (0, 0, 0.42)", "valence_spin_splitting_meV": 0, "valence_spin_splitting_coefficient_α_eV_Å": 0, "conduction_spin_splitting_meV": 0, "conduction_spin_splitting_coefficient_α_eV_Å": 0}, "ground_state": {"method": "r²SCAN", "program": "dft", "energy_above_hull_meV_per_atom": 0, "magnetic_order": "none"}, "notes_on_the_results": {"notes": ["Without the coupling, neither edge is a threefold level that lies clear of the other bands, so no split-off energy is given."]}, "run_times": {"this_property": ["r²SCAN+SOC single point with band energies (24 atoms, 24 k-points, with a search for the band edges over many further k-points): 11 s on 16 vCPUs (AMD EPYC)."]}}